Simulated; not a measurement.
{"formula": "CaMn2PN", "space_group": "Cmcm", "property": "relaxed structure and formation energy", "method": {"name": "r²SCAN", "program": "dft", "known_error": "On compounds other than oxides and halides in our tests, it missed measured formation enthalpies by 0.06 eV per atom and volumes by 1.6% on average. Its competing phases and elements may have used any of our builds. Put on one zero, their energies agreed within 0.13 meV per atom in nine of ten, but about one magnetic run in fifty ended in another state."}, "notes": ["A learned potential took the relaxation's first steps, and DFT finished it. No distortion of lower symmetry was looked for, except any that an order of spins or orbitals brings, so the crystal may be unstable against one.", "The hull is built from a list of measured and predicted phases of these elements, in the same method. Most of those were relaxed by a learned potential and then loosely by DFT, which in a few left the potential's cell as it was.", "In our tests the cohesive energies of 22 transition metals missed by 0.4 eV per atom on average, and a compound carries its elements' errors in proportion.", "Our list of phases has no other structure of this formula, so none was compared.", "r²SCAN can choose the wrong magnetic order, or give one to a crystal that really has none."], "caution": "Some of these results are doubtful; see the notes after them.", "values": {"formation_energy_eV_per_atom": -0.962, "energy_above_hull_meV_per_atom": 0, "cohesive_energy_eV_per_atom": 4.31, "band_gap_eV": 0.29, "gap_is_direct": false, "least_direct_gap_eV": 0.3, "density_g_per_cm3": 4.46, "volume_Å3_per_atom": 14.51, "magnetic_order": "antiferromagnetic", "kind_of_order_is_decided_in_this_method": true, "net_moment_μB_per_formula_unit": 0.0, "dimensions_of_bonding": 3, "is_polar": false, "nearest_neighbours_Å": {"Mn–N": 1.87, "Mn–P": 2.42, "Ca–N": 2.58}, "neighbours": {"Ca": "4 N at 2.58 Å, 3 P (1 at 3.04 and 2 at 3.16 Å) and 8 Mn (4 at 3.15 and 4 at 3.21 Å)", "Mn": "1 N at 1.87 Å, 3 P (1 at 2.42 and 2 at 2.44 Å) and 3 Mn at 2.78 Å [MnNP₃ tetrahedron, angles 98 to 116°]", "P": "6 Mn (2 at 2.42 and 4 at 2.44 Å) and 3 Ca (1 at 3.04 and 2 at 3.16 Å)", "N": "2 Mn at 1.87 Å (180° apart) and 4 Ca at 2.58 Å"}, "shortest_distances_of_other_pairs_Å": {"Ca–Ca": 3.62}, "lowest_mixture_of_other_formulas": [{"formula": "CaMn2N2", "space_group": "Imm2", "share_of_atoms": 0.5, "formation_energy_eV_per_atom": -0.8, "structure_is_from": "our own calculations"}, {"formula": "CaMn2P2", "space_group": "P-3m1", "share_of_atoms": 0.5, "formation_energy_eV_per_atom": -0.989, "structure_is_from": "the Materials Project"}], "energy_above_that_mixture_meV_per_atom": -68}, "structure": {"cell": {"a": 3.675, "b": 11.211, "c": 7.044}, "sites": [["Ca", "4c", 0, 0.4636, 0.25], ["Mn", "8f", 0, 0.1632, 0.0525], ["P", "4c", 0, 0.7344, 0.25], ["N", "4a", 0, 0, 0]], "relaxed_in": "r²SCAN", "before_relaxation": {"source": "a calculated one, made by putting other elements into a structure from the Materials Project or the Crystallography Open Database and relaxing it with the learned potential PET-OMat", "space_group": "Cmcm", "cell": {"a": 3.621, "b": 10.424, "c": 6.818}, "sites": [["Ca", "4c", 0, 0.4571, 0.25], ["Mn", "8f", 0, 0.1673, 0.0557], ["P", "4c", 0, 0.7319, 0.25], ["N", "4a", 0, 0, 0]]}}, "notes_on_the_results": {"notes": ["Through its 3 P and 4 N, Ca shares faces with 2 Ca, edges with 2 Ca and 10 Mn, and corners with 8 Ca and 6 Mn. Through its 3 P and 1 N, Mn shares edges with 5 Ca and 3 Mn, and corners with 3 Ca and 10 Mn (Mn–P/N–Mn 98 to 180°).", "The formation energy is relative to fcc Ca, antiferromagnetic δ-Mn (lower in r²SCAN than its usual form), black P (measured enthalpies usually start from red P or else from white P, which lies higher) and N₂ molecules.", "The relaxed crystal is itself among the listed phases, one from Alexandria.", "The band gap is indirect, from a point near k = (0, 0.48, 0) to a point near k = (0, 0.28, 0). At their nearest, the two edges' k-points lie 0.11 Å⁻¹ apart. The least direct gap lies at a point near k = (0, 0.33, 0). Here k is in the reciprocal axes of the conventional cell.", "Calculated moments can open a gap as narrow as this crystal's in one that is really a metal, as r²SCAN's do in TaSe₂, though a real gap may also be wider."]}, "run_times": {"relaxation_and_ground_state": ["r²SCAN single point, 19 runs (10 atoms): from 9 s (240 k-points, light settings) to 33 s (300 k-points, spin-polarised) on 4 vCPUs (AMD EPYC), summing to 6.7 min.", "r²SCAN single point, 21 runs (spin-polarised): from 8 s (10 atoms, 240 k-points, light settings) to 18 s (20 atoms, 150 k-points, light settings) on 16 vCPUs, summing to 4.4 min.", "r²SCAN relaxation, 6 runs (spin-polarised): from 18 s (10 atoms, 300 k-points, 6 steps) to 30 s (10 atoms, 750 k-points, 5 steps) on 16 vCPUs (AMD EPYC), summing to 2.4 min.", "r²SCAN single point (10 atoms, 72 k-points, spin-polarised): 14 s on 4 vCPUs (AMD EPYC).", "r²SCAN relaxation (10 atoms, 300 k-points, spin-polarised, 6 steps): 16 s on 16 vCPUs (AMD EPYC).", "r²SCAN single point with band energies, 2 runs (10 atoms, 300 k-points, spin-polarised): 17 s (bands at 27 k-points) and 35 s (bands at 168 k-points) on 16 vCPUs (AMD EPYC).", "r²SCAN single point with band energies (10 atoms, 300 k-points, bands at 14 k-points, spin-polarised): 35 s on 4 vCPUs (AMD EPYC).", "Together these used 2.6 vCPU-hours."]}}